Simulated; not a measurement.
{"material": "amorphous SiO₂/largely crystalline HfO₂ with an oxide layer of 75% Lu and 25% Al", "family": "dipole layers between amorphous silica and largely crystalline hafnia", "design": {"dopant": "Al", "codopant": "Lu", "share": 75}, "added_cations_1e14_per_cm2": {"Al": 1.81, "Lu": 5.44}, "method": "Learned potentials made this structure. NEP89 quenched the two films, and PET-MAD relaxed them, and then, with every mass set to 25 u, melted the middle of the stack at 5000 K, held it at 3200 K for 4.5 ps, cooled it to 1400 K in 9 ps and then to 100 K, and relaxed it. r²SCAN at 500 eV (PAW, Γ point, dipole correction) then relaxed it for up to 12 steps, towards 0.12 eV/Å. Atoms tagged 0 stayed where the potentials put them, and those tagged 2 moved as one body. The undoped stacks' and crystalline oxides' values were calculated beforehand in the DFT code, with the same PAW files. A threshold shift is the vacuum step of a blank, which is the same stack with a layer of HfO₂, less this stack's.", "check_against_measurements": "This method missed its check: for six elements, differences between mean shifts were 0.32 V off, where 0.25 was allowed and predicting no change gives 0.44. That supports a large change's direction, and not its size. The other quantities are unchecked. Measured with Al alone, in other stacks: +40 mV for each 10¹⁴/cm² (Suarez-Segovia et al., IEEE Electron Device Letters), and +0.12 V for 0.56 nm of its oxide (Zheng et al., IEEE Transactions on Electron Devices, 2022). No measured shift was compared for Lu.", "limits": "There is no silicon channel, gate metal or fixed charge, and the layer was put at the interface by hand. The potentials have no explicit long-range electrostatics. PET-MAD's energies favour large dipoles more than r²SCAN's do, so it probably exaggerates differences between layers. The slab's free faces can set its gap. The melt's height is fixed by an assumed volume for each oxide, which the added thickness mostly repeats.", "note": "This is one small glass. Its step scatters from glass to glass by 0.6 to 1.2 V, depending on the layer, so only the mean of many is a prediction. A state's shares are as the DFT code divides it among the atoms, and another division would give other shares.", "zero_of_the_shifts": "The blank only adds HfO₂ to HfO₂, which should shift nothing, yet its vacuum step lies 0.26 ± 0.05 V from that of the stack with no layer, for an unknown cause. So the zero of these shifts is unsure by about that much, and those from the blank were mostly more negative than the measured ones. This layer's mean shift is negative from the blank and positive from the stack with no layer, so the calculation doesn't show which way it moves a threshold.", "threshold_shift_of_all_cells_V": {"mean": -0.116, "standard_error": 0.075, "cells": 128, "mean_from_the_stack_with_no_layer": 0.149}, "r2SCAN": {"vacuum_step_hafnia_less_silica_eV": -1.758, "slab_gap_eV": 4.481, "highest_filled_state_shares": {"O": 0.92, "Si": 0.01, "Hf": 0.03, "Lu": 0.04, "Al": 0.0}, "lowest_empty_state_shares": {"O": 0.55, "Si": 0.03, "Hf": 0.17, "Lu": 0.24, "Al": 0.02}, "threshold_shift_V": 0.214, "largest_force_left_eV_per_angstrom": 0.103, "dopants": {"Al": {"effective_coordination_number": 4.39, "oxygen_bond_angstrom": 1.806, "share_of_its_oxygens_on_Si": 0.33, "share_of_its_oxygens_on_Hf": 0.56}, "Lu": {"effective_coordination_number": 5.27, "oxygen_bond_angstrom": 2.211, "share_of_its_oxygens_on_Si": 0.6, "share_of_its_oxygens_on_Hf": 0.48}}, "Si_O_Si_bridges": 41, "oxygens_on_one_Si": 15, "O_O_bonds": 0}, "structure_from_the_learned_potentials": {"cell_angstrom": [10.5, 10.5, 29.0], "elements": "O Si Si Si O O O Si O O O O O O O Si O O Si Si O O Si O O Si O O Si O Si O Si O Si O O O Si O O O O O Si Si O O O Si O O O O Si O O Si O O O O O Si O Si O Si Si Si O O O O O Hf O Hf O O Hf Hf Hf Hf Hf O O O Hf O O O O Hf O Hf O O O O O O O O O O O O O Hf O Hf Hf O Hf Hf O O O O Hf Hf O O O Hf O O Hf O Hf Hf Hf O O O Hf O O O O Hf O O O O O Lu O Lu O O O Lu Lu Lu Al O O O O O Al Lu", "tags": "11101010011010101100010010001110100001111110111101101010100001010011101011112111111121212122222122121222122212212221111121112221112222112212212111111111111111111111", "positions_angstrom": [[0.828, 5.092, 12.772], [5.72, 9.607, 10.08], [0.157, 4.441, 11.508], [6.634, 8.382, 7.472], [6.156, 3.335, 15.546], [3.826, 2.789, 8.787], [7.83, 1.361, 12.111], [9.465, 2.589, 8.24], [0.504, 2.255, 7.776], [2.619, 9.948, 14.135], [1.142, 3.295, 10.898], [0.215, 10.23, 7.734], [6.691, 5.384, 11.452], [9.564, 5.928, 6.053], [6.562, 9.599, 11.505], [0.152, 10.073, 6.098], [1.866, 1.361, 12.865], [5.512, 3.187, 10.696], [8.408, 1.641, 5.803], [4.251, 2.934, 7.248], [5.741, 6.997, 7.474], [4.638, 0.444, 12.982], [5.97, 5.375, 7.395], [7.142, 5.053, 6.331], [4.37, 5.662, 10.291], [5.689, 0.572, 6.065], [8.088, 7.968, 6.929], [10.138, 7.206, 8.363], [1.593, 1.786, 11.222], [3.641, 2.019, 14.683], [5.706, 4.782, 10.316], [8.391, 1.663, 7.438], [4.48, 2.078, 10.092], [6.766, 9.087, 8.915], [2.854, 0.858, 6.111], [1.548, 0.157, 5.439], [4.211, 0.313, 5.395], [1.32, 0.786, 9.943], [0.381, 6.947, 9.772], [7.207, 5.121, 14.025], [4.52, 8.584, 10.523], [6.949, 10.319, 14.063], [3.262, 1.867, 11.098], [4.683, 4.481, 6.948], [9.594, 7.946, 12.32], [3.234, 0.891, 13.6], [8.953, 9.475, 12.592], [9.099, 2.197, 9.77], [3.076, 2.492, 6.186], [6.949, 4.725, 15.577], [1.963, 7.142, 9.739], [6.43, 4.784, 8.831], [10.404, 5.487, 10.302], [9.149, 4.119, 7.844], [7.089, 6.16, 12.808], [2.651, 0.53, 7.721], [9.258, 3.648, 11.903], [9.586, 7.378, 6.83], [9.504, 0.503, 5.405], [8.792, 3.213, 5.405], [6.974, 1.133, 5.215], [5.224, 0.632, 9.818], [6.045, 9.573, 6.56], [7.546, 10.312, 12.556], [5.433, 1.809, 7.102], [8.686, 4.574, 6.35], [10.263, 8.022, 10.873], [9.105, 2.127, 11.38], [10.032, 4.789, 16.218], [1.196, 0.878, 8.355], [10.364, 1.233, 11.865], [10.424, 8.464, 5.932], [5.023, 5.146, 19.56], [8.472, 2.671, 20.248], [3.742, 2.837, 17.915], [6.398, 9.092, 15.935], [10.188, 1.309, 21.97], [3.37, 4.063, 19.547], [4.942, 7.985, 20.193], [9.857, 2.711, 18.195], [5.328, 1.555, 18.279], [6.736, 4.167, 19.737], [10.219, 9.081, 19.608], [6.561, 9.089, 19.557], [6.688, 5.088, 23.359], [8.409, 5.215, 19.662], [4.94, 9.04, 23.723], [6.952, 2.813, 18.217], [4.94, 7.672, 22.253], [3.128, 8.023, 17.936], [3.184, 3.837, 21.773], [6.688, 6.556, 21.964], [10.192, 3.837, 21.776], [10.188, 5.086, 23.361], [3.186, 1.308, 21.968], [10.089, 8.006, 15.844], [4.936, 3.791, 23.723], [1.441, 9.036, 23.725], [2.015, 1.123, 16.876], [10.187, 6.556, 21.968], [4.574, 10.393, 19.135], [1.44, 3.79, 23.735], [1.438, 0.979, 23.785], [8.438, 0.983, 23.784], [1.577, 10.214, 19.379], [8.435, 6.234, 23.782], [6.695, 3.835, 21.776], [4.939, 0.981, 23.777], [3.366, 5.333, 15.077], [4.939, 2.422, 22.252], [6.696, 9.085, 21.77], [0.946, 1.402, 18.482], [1.438, 7.671, 22.25], [1.437, 6.233, 23.782], [8.439, 7.673, 22.251], [10.084, 4.181, 19.613], [4.988, 2.601, 20.119], [1.81, 7.489, 15.917], [10.448, 5.323, 17.75], [1.414, 7.792, 20.067], [10.188, 10.333, 23.356], [3.261, 9.044, 19.684], [9.66, 0.328, 18.803], [4.566, 8.352, 15.371], [3.19, 6.557, 21.968], [6.691, 10.337, 23.355], [10.19, 9.086, 21.769], [7.076, 0.443, 18.96], [4.136, 6.54, 16.421], [8.398, 8.298, 20.025], [1.438, 2.424, 22.259], [8.44, 2.426, 22.257], [3.188, 10.333, 23.354], [8.444, 3.791, 23.734], [10.479, 8.065, 17.866], [8.2, 8.366, 15.631], [3.187, 5.086, 23.36], [6.692, 1.308, 21.965], [10.221, 6.082, 15.246], [4.94, 6.233, 23.785], [8.442, 9.04, 23.726], [1.488, 6.592, 18.317], [3.188, 9.085, 21.768], [1.488, 5.162, 19.76], [5.673, 0.496, 16.398], [6.141, 7.375, 13.218], [2.994, 5.324, 17.688], [0.444, 10.287, 13.512], [8.584, 6.758, 12.524], [4.6, 8.678, 12.93], [1.514, 2.613, 19.976], [3.097, 7.307, 12.403], [0.312, 9.868, 15.547], [2.706, 3.408, 16.071], [2.427, 9.558, 16.248], [5.793, 1.62, 14.58], [8.382, 1.685, 18.783], [6.286, 8.411, 17.734], [8.429, 4.488, 16.246], [0.232, 8.076, 13.501], [0.659, 3.706, 15.837], [5.984, 5.824, 16.332], [3.434, 7.078, 10.643], [1.82, 6.402, 13.93]]}, "structure_after_r2SCAN": {"cell_angstrom": [10.5, 10.5, 29.0], "elements": "O Si Si Si O O O Si O O O O O O O Si O O Si Si O O Si O O Si O O Si O Si O Si O Si O O O Si O O O O O Si Si O O O Si O O O O Si O O Si O O O O O Si O Si O Si Si Si O O O O O Hf O Hf O O Hf Hf Hf Hf Hf O O O Hf O O O O Hf O Hf O O O O O O O O O O O O O Hf O Hf Hf O Hf Hf O O O O Hf Hf O O O Hf O O Hf O Hf Hf Hf O O O Hf O O O O Hf O O O O O Lu O Lu O O O Lu Lu Lu Al O O O O O Al Lu", "tags": "11101010011010101100010010001110100001111110111101101010100001010011101011112111111121212122222122121222122212212221111121112221112222112212212111111111111111111111", "positions_angstrom": [[1.053, 5.154, 12.67], [5.814, 9.705, 10.078], [0.324, 4.518, 11.433], [6.634, 8.382, 7.472], [6.489, 3.422, 15.49], [3.826, 2.789, 8.787], [7.957, 1.476, 12.142], [9.465, 2.589, 8.24], [0.504, 2.255, 7.776], [2.929, 10.096, 13.96], [1.265, 3.352, 10.787], [0.215, 10.23, 7.734], [6.832, 5.433, 11.42], [9.564, 5.928, 6.053], [6.761, 9.672, 11.432], [0.152, 10.073, 6.098], [1.998, 1.538, 12.875], [5.503, 3.281, 10.738], [8.408, 1.641, 5.803], [4.251, 2.934, 7.248], [5.741, 6.997, 7.474], [4.91, 0.579, 12.824], [5.97, 5.375, 7.395], [7.142, 5.053, 6.331], [4.471, 5.79, 10.325], [5.689, 0.572, 6.065], [8.088, 7.968, 6.929], [10.138, 7.206, 8.363], [1.647, 1.845, 11.199], [3.952, 2.184, 14.477], [5.77, 4.863, 10.337], [8.391, 1.663, 7.438], [4.55, 2.133, 10.083], [6.766, 9.087, 8.915], [2.854, 0.858, 6.111], [1.548, 0.157, 5.439], [4.211, 0.313, 5.395], [1.356, 0.809, 9.944], [0.503, 7.023, 9.711], [7.531, 5.215, 13.949], [4.6, 8.725, 10.549], [7.15, 10.352, 13.981], [3.341, 1.819, 11.089], [4.683, 4.481, 6.948], [9.796, 8.063, 12.258], [3.488, 1.073, 13.383], [9.17, 9.599, 12.513], [9.128, 2.216, 9.779], [3.076, 2.492, 6.186], [7.292, 4.812, 15.497], [2.088, 7.224, 9.652], [6.43, 4.784, 8.831], [10.541, 5.567, 10.252], [9.149, 4.119, 7.844], [7.284, 6.248, 12.742], [2.651, 0.53, 7.721], [9.413, 3.761, 11.865], [9.586, 7.378, 6.83], [9.504, 0.503, 5.405], [8.792, 3.213, 5.405], [6.974, 1.133, 5.215], [5.364, 0.736, 9.799], [6.045, 9.573, 6.56], [7.74, 10.383, 12.482], [5.433, 1.809, 7.102], [8.686, 4.574, 6.35], [10.45, 8.129, 10.807], [9.219, 2.238, 11.383], [10.382, 4.905, 16.131], [1.196, 0.878, 8.355], [10.492, 1.361, 11.876], [10.424, 8.464, 5.932], [5.461, 5.291, 19.444], [8.925, 2.809, 20.134], [4.147, 2.971, 17.803], [6.722, 9.231, 15.846], [10.643, 1.471, 21.859], [3.813, 4.214, 19.428], [5.386, 8.157, 20.086], [10.297, 2.841, 18.078], [5.76, 1.714, 18.158], [7.18, 4.318, 19.624], [10.663, 9.229, 19.51], [7.009, 9.246, 19.452], [7.143, 5.25, 23.248], [8.859, 5.354, 19.583], [5.395, 9.202, 23.612], [7.396, 2.966, 18.109], [5.395, 7.834, 22.142], [3.531, 8.141, 17.826], [3.639, 4.0, 21.662], [7.143, 6.718, 21.853], [10.647, 4.0, 21.665], [10.643, 5.249, 23.251], [3.641, 1.471, 21.857], [10.415, 8.123, 15.797], [5.39, 3.953, 23.613], [1.896, 9.199, 23.614], [2.43, 1.226, 16.756], [10.642, 6.719, 21.858], [4.974, 10.553, 18.987], [1.895, 3.952, 23.625], [1.892, 1.142, 23.674], [8.893, 1.145, 23.673], [1.998, 10.36, 19.304], [8.89, 6.397, 23.672], [7.15, 3.998, 21.665], [5.394, 1.143, 23.666], [3.695, 5.433, 14.93], [5.394, 2.584, 22.141], [7.151, 9.247, 21.659], [1.379, 1.524, 18.378], [1.893, 7.834, 22.139], [1.892, 6.396, 23.672], [8.894, 7.836, 22.14], [10.528, 4.308, 19.504], [5.435, 2.756, 20.004], [2.149, 7.579, 15.841], [10.843, 5.448, 17.643], [1.86, 7.935, 19.961], [10.643, 10.496, 23.245], [3.705, 9.183, 19.56], [10.085, 0.458, 18.686], [4.854, 8.52, 15.31], [3.645, 6.72, 21.857], [7.146, 10.499, 23.244], [10.645, 9.248, 21.658], [7.494, 0.611, 18.875], [4.471, 6.639, 16.261], [8.837, 8.46, 19.93], [1.892, 2.587, 22.148], [8.895, 2.588, 22.146], [3.642, 10.495, 23.244], [8.898, 3.954, 23.623], [10.86, 8.172, 17.797], [8.556, 8.564, 15.544], [3.642, 5.248, 23.249], [7.147, 1.47, 21.854], [10.519, 6.208, 15.161], [5.395, 6.396, 23.675], [8.897, 9.202, 23.615], [1.898, 6.732, 18.206], [3.642, 9.247, 21.657], [1.924, 5.304, 19.65], [6.026, 0.645, 16.285], [6.296, 7.423, 13.183], [3.395, 5.442, 17.561], [0.685, 10.386, 13.483], [8.744, 6.906, 12.412], [4.772, 8.792, 12.914], [1.943, 2.755, 19.862], [3.232, 7.448, 12.381], [0.689, 9.959, 15.5], [3.082, 3.515, 15.954], [2.837, 9.661, 16.095], [6.092, 1.75, 14.422], [8.818, 1.83, 18.665], [6.703, 8.56, 17.646], [8.78, 4.585, 16.164], [0.446, 8.176, 13.433], [1.028, 3.854, 15.703], [6.33, 5.936, 16.228], [3.527, 7.213, 10.624], [2.03, 6.441, 13.871]]}, "run_times": ["melt and quench of 2 cells with the learned potential PET-MAD, 64 runs (164 atoms): 2,341 to 5,345 s each on 4 vCPUs (AMD EPYC, Intel Xeon).", "r²SCAN relaxation, 128 runs (164 atoms): 129 to 1,800 s each on 16 vCPUs (AMD EPYC, Intel Xeon).", "HSE06 single point, 4 runs (164 atoms): 453 to 1,175 s each on 16 vCPUs (AMD EPYC, Intel Xeon)."]}